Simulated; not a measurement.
{"formula": "Ba3PbF8", "space_group": "I4/mmm", "property": "relaxed structure and formation energy", "method": {"name": "r²SCAN", "program": "dft", "known_error": "On oxides and halides in our tests, it missed measured formation enthalpies by 0.07 eV per atom and volumes by 1% on average. Its competing phases and elements may have used any of our builds. Put on one zero, their energies agreed within 0.13 meV per atom in nine of ten, but about one magnetic run in fifty ended in another state."}, "notes": ["A learned potential took the relaxation's first steps, and DFT finished it. No distortion of lower symmetry was looked for, except any that an order of spins or orbitals brings, so the crystal may be unstable against one.", "The values with spin–orbit coupling rest on a further run, with no atom moved. All the others leave it out. In our tests on four compounds of Pb, formation energies lay 0.12 eV per atom below measured enthalpies on average without the coupling, and 0.03 below with it.", "The hull is built from a list of measured and predicted phases of these elements, in the same method. Most of those were relaxed by a learned potential and then loosely by DFT, which in a few left the potential's cell as it was.", "Without spin–orbit coupling, which lowers free atoms of Tl, Pb, Bi and Po, the cohesive energy is too high.", "A label such as Ba1 counts that element's sites, in the structure's order.", "The formation energy is relative to bcc Ba, fcc Pb and F₂ molecules.", "Our list of phases has no other structure of this formula, so none was compared.", "Without spin–orbit coupling, the gap in r²SCAN of a halide of Tl or Pb is typically about 10% too narrow.", "With spin–orbit coupling a gap in r²SCAN is usually too narrow, so it needn't be nearer the real one than the gap without."], "structure": {"cell": {"a": 6.127, "c": 12.241}, "sites": [["Ba", "2a", 0, 0, 0], ["Ba", "4d", 0, 0.5, 0.25], ["Pb", "2b", 0, 0, 0.5], ["F", "16m", 0.2444, 0.2444, 0.3775]], "relaxed_in": "r²SCAN", "before_relaxation": {"source": "a calculated one, made by putting other elements into a structure from the Materials Project or the Crystallography Open Database and relaxing it with the learned potential PET-OMat", "space_group": "I4/mmm", "cell": {"a": 6.213, "c": 12.416}, "sites": [["Ba", "2a", 0, 0, 0], ["Ba", "4d", 0, 0.5, 0.25], ["Pb", "2b", 0, 0, 0.5], ["F", "16m", 0.2444, 0.2444, 0.3773]]}}, "values": {"formation_energy_eV_per_atom": -3.772, "energy_above_hull_meV_per_atom": 5, "cohesive_energy_eV_per_atom": 5.1, "band_gap_eV": 5.93, "gap_is_direct": false, "least_direct_gap_eV": 6.18, "density_g_per_cm3": 5.57, "volume_Å3_per_atom": 19.15, "magnetic_order": "none", "formation_energy_with_spin_orbit_eV_per_atom": -3.74, "band_gap_with_spin_orbit_eV": 5.33, "least_direct_gap_with_spin_orbit_eV": 5.43, "dimensions_of_bonding": 3, "is_polar": false, "nearest_neighbours_Å": {"Pb–F": 2.6, "Ba–F": 2.67}, "neighbours": {"Ba1": "8 F at 2.68 Å [BaF₈ cube]", "Ba2": "8 F at 2.67 Å [BaF₈ cube]", "Pb": "8 F at 2.60 Å [PbF₈ cube]", "F": "1 Pb at 2.60 Å and 3 Ba (2 at 2.67 and 1 at 2.68 Å)"}, "lowest_mixture_of_other_formulas": [{"formula": "BaF2", "space_group": "Fm-3m", "share_of_atoms": 0.75, "formation_energy_eV_per_atom": -4.183, "structure_is_from": "the Materials Project"}, {"formula": "PbF2", "space_group": "Fm-3m", "share_of_atoms": 0.25, "formation_energy_eV_per_atom": -2.557, "structure_is_from": "the Materials Project"}], "energy_above_that_mixture_meV_per_atom": 5}, "notes_on_the_results": {"notes": ["Through its 8 F, each Ba shares edges with 8 Ba and 4 Pb. Through its 8 F, Pb shares edges with 12 Ba.", "No moments survive from a start with parallel spins.", "The band gap is indirect, from the zone-boundary point k = (0.5, 0.5, 0.5) to the zone-boundary point k = (0, 0, 1). The least direct gap lies at the zone-boundary point k = (0.5, 0, 0.5). Here k is in the reciprocal axes of the conventional cell."]}, "run_times": {"relaxation_and_ground_state": ["The learned potential PET-MAD, first guess at the structure, which DFT may not use (12 atoms): 15 s on 4 vCPUs (AMD EPYC).", "r²SCAN single point, 2 runs (12 atoms): 4 s (32 k-points) and 16 s (36 k-points, spin-polarised) on 4 vCPUs.", "r²SCAN relaxation (12 atoms, 36 k-points, 5 steps): 8 s on 4 vCPUs (AMD EPYC).", "r²SCAN relaxation (12 atoms, 200 k-points, 2 steps): 6 s on 16 vCPUs (AMD EPYC).", "r²SCAN single point with band energies, 3 runs (12 atoms, 36 k-points): from 5 s (bands at 16 k-points) to 8 s (bands at 50 k-points) on 4 vCPUs (AMD EPYC), summing to 20 s.", "r²SCAN+SOC single point with band energies, 2 runs (12 atoms, 32 k-points): 5 s (bands at 10 k-points) and 10 s (with a search for the band edges over many further k-points) on 16 vCPUs.", "Together these used 9.8 vCPU-minutes."]}}